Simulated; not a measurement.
{"subject": "4H-SiC with P on 6.25% of the Si sites (3.0×10²¹ cm⁻³)", "series": ["Dopants on 6.25% of the Si sites of 4H-SiC (3.0×10²¹ cm⁻³)", "P on Si in 4H-SiC"], "host": {"name": "4H-SiC", "space_group": "P6_3mc", "conventional_vectors_ang": {"a": [1.539, -2.665, 0.0], "b": [-3.078, 0.0, 0.0], "c": [0.0, 0.0, -10.077]}, "about": "Its lattice was relaxed beforehand in our DFT code, with r²SCAN.", "conduction_edge_at": "M", "valence_edge_at": "Γ"}, "cell": {"about": "One neutral dopant in a periodic cell with the undoped lattice, so the dopants form an ordered array, all of them substitutional, with no pairs, clusters or compensating defects. It doesn't show whether so much can be dissolved, or how much of it would be active in a real sample. In particular, one neutral dopant can't form a negative DX centre by taking another's electron.", "formula": "Si15C16P", "nearest_dopants_apart_ang": 6.2, "vectors_ang": [[6.156, 0.0, 0.0], [-3.078, 5.331, 0.0], [0.0, 0.0, 10.077]]}, "structure": {"method": "r²SCAN in VASP 6.6.1 (our patched build), on a k-mesh of 4×4×4, shifted off Γ, with our own optimiser. PBEsol first relaxed 12 starts with no symmetry in a cell of 72 atoms: the dopant on each of the 2 distinct sites, and on the best one or two, with its neighbours moved out or in, with a bond broken in either of two ways, and shaken. r²SCAN then relaxed the lowest few there, each with the symmetry that it nearly had, and the best once more with no symmetry and a bond stretched. The lowest, and up to three others that might be lower at this concentration, were then relaxed in this cell. A form with less symmetry is taken only if it's lower by about 0.03 eV. In r²SCAN, a dopant whose valence differs from the replaced atom's began with a moment, and unless one is given lost it, or was lower without it. A hybrid's own relaxation, which wasn't run, might trap a carrier that this leaves free. On a k-mesh of 6×6×6, shifted off Γ, the best form's forces were large, so it was relaxed again there. The other forms' energies are from before that, on the first mesh.", "site": "Si 2a, beside 4 C (quasi-cubic)", "point_group": "3m", "keeps_the_site's_symmetry": true, "dopant's_move_ang": 0.0, "bonds_ang": ["C 1.824", "C 1.843", "C 1.843", "C 1.843"], "the_replaced_atom's_bonds_ang": ["C 1.883", "C 1.883", "C 1.883", "C 1.889"], "atoms_near_the_dopant_ang": ["P 0.000 0.000 0.000", "C 0.000 0.000 1.824", "C 0.000 -1.738 -0.612", "C -1.505 0.869 -0.612", "C 1.505 0.869 -0.612"], "other_forms": [{"energy_over_it_eV": 0.06, "site": "Si 2b, beside 4 C (hexagonal)", "point_group": "3m", "keeps_the_site's_symmetry": true, "dopant's_move_ang": 0.01, "bonds_ang": ["C 1.836", "C 1.841", "C 1.841", "C 1.841"]}], "notes": ["Another site or form lies close, and the other methods might prefer it."]}, "lattice_strain": {"method": "r²SCAN in VASP 6.6.1 (our patched build): the doped cell's stress, less the undoped cell's and corrected for the plane waves' cutoff and the forces left on its atoms, over the host's stiffness. This is the strain that would free the cell, to first order, averaged over the dopant's orientations. It includes the free carriers' own effect. The bands below are at the undoped lattice, and the gap's further change is the undoped host's under this strain, in r²SCAN.", "known_error": "Against measured lattices, for 17 dopants in Si, Ge, diamond, GaAs, GaSb and two oxides, the median error in the strain over the dopants' density was 0.25 Å³, or 9%, with every sign right, which passed our check. In those oxides, Nb's in SrTiO₃ was 1% too large, and Sn's in In₂O₃ 37% too small. It has no layered host.", "mean_linear_strain_percent": -0.168, "by_axis_percent": {"across c": -0.124, "along c": -0.257}, "linear_strain_over_the_dopants'_density_ang3": -0.56, "gap's_further_change_eV": 0.011}, "bands": {"method": "Each method is a self-consistent run in VASP 6.6.1 (our patched build) on the structure above, with a Gaussian smearing of 0.08 eV and no spin–orbit coupling. Our own script unfolds its orbitals by projecting them on the host's Bloch states. A doped cell's band edge is where most of the weight of the host's edge state has gone, so the dopant's own states may lie in the gap beyond it. Where the dopant splits degenerate states, an edge or valley is the mean of those that fold onto one k-point of the cell. Changes are from the same cell with no dopant, and an edge's own shift is against the mean potential at the cores of the host's atoms beyond the dopant's neighbours. A share on an atom is that of the weight within all the atoms' spheres. Carriers count as free where over half of their orbital (or 35%, if that gives a whole number of them) lies on the host's few states nearest the edge, or nearly all on its nearest dozen, and the edge itself holds some. Two filled orbitals that share one such state evenly count as one. The plane waves reach 430 eV, with the PAW files C_GW, P_GW and Si_GW. The undoped host's Fermi surface for that many carriers comes from fine k-meshes of its primitive cell, in the same method, at 0 K, and gives the rigid bands' values. The unfolded band's shift and slope at 4 pairs of k-points then give the values with the dopant, and those with the same carriers in a uniform background in its place. Those points lie away from the array's Bragg planes, on HSE06's surface for the nearest of 0.5, 1, 2 or 3 carriers in the cell. An ordered array also slows an orbital just by mixing in the host's states that it folds nearby, as a random alloy wouldn't. So the slope is divided by that which the same mixture of up to 14 of the nearest would have in the rigid bands. The Fermi level and the edges keep the array's repulsion between those states, except among nearly level ones, whose mean is taken. The optical mass is ne²/ε₀ωp², with ωp unscreened, so a measured plasma edge lies lower by about √ε∞. It has no enhancement by phonons. None of these functionals has the carriers' dynamical screening, which narrows a real doped crystal's gap, and only the hybrid has part of their exchange. The array folds host states near the conduction edge onto each other, and the dopant's self-consistent potential mixes them. The scattering potential is the root-mean-square matrix element between those that first become nearly level, about 0.00 eV from the edge and 1.18 Å⁻¹ apart, times the cell's volume. Where a second band is nearly level at the same wavevector, the mean includes the element with it too, which may be zero by symmetry. In the Born approximation the rate of scattering between them goes as its square. It isn't a mobility, and says nothing of scattering between other states. It's left out where the dopant mixes them strongly with further levels.", "known_error": "The masses missed our check against measured plasma energies: for 10 pairs of host and dopant, HSE06's median error was 32%, and the meta-GGAs' 19 to 34%. In HSE06, Mo in In₂O₃ got no mass, and counts as a miss. P in Ge was within 1%, Sn in In₂O₃ about 10% too light, C in GaAs 45% too heavy, and Nb in SrTiO₃ 65% too light. Two labs' masses for Al in ZnO themselves differ by a factor of 1.8. The rise of the absorption edge, or of the Fermi level over the valence edge, missed our check: for 10 donors in oxides and GaN, HSE06's was always above the measured one, by a median of 0.24 eV, or 82%, and the meta-GGAs' by 0.23 to 0.29 eV. It had the right order in 39 of the 41 pairs of one lab's samples that differ by over 0.05 eV. The gap's narrowing by carriers missed our check: for Si in β-Ga₂O₃ and Zn in GaAs, HSE06 gave only about 12% of that inferred from measurements, and the meta-GGAs about 5%. In our tests on F in ZnO and Al in Si, a cutoff of 620 eV with finer grids moved the meta-GGAs' change of gap, Fermi level and mass by at most 1%. For Al in 54 atoms of Si, a finer k-mesh moved HSE06's by 3%, 1% and under 1%. The array's shape matters. For 147 dopants in two shapes of cell, scaled to one concentration, r²SCAN's change of gap differed by a median of 0.012 eV (28% of it), and for one in ten by over 0.04 eV, or more than its own size. Between two shapes of cell, for 120 donors and acceptors in r²SCAN, the dopant's effect on the Fermi level differed by a median of 0.006 eV (2% of its depth), and for one in ten by over 0.04 eV (9%). Its effect on the mass differed by under 4% of the mass for nine in ten.", "HSE06, a screened hybrid": {"k_mesh": "3×3×3, through Γ", "spin": "It was run without spin.", "outcome": "Each dopant gives 1 free electron to the host's conduction band, or 3.0×10²¹ cm⁻³.", "undoped_gap_eV": 3.137, "gap_change_eV": -0.101, "conduction_edge": {"shift_eV": -0.179, "weight_kept_percent": 99, "on_the_dopant_percent": 8.3, "split_between": [{"shift_eV": -0.295, "weight_percent": 32}, {"shift_eV": -0.215, "weight_percent": 42}, {"shift_eV": 0.041, "weight_percent": 25}]}, "valence_edge": {"shift_eV": -0.078, "weight_kept_percent": 95, "on_the_dopant_percent": 1.0}, "free_electrons": {"undoped_in_a_uniform_background": {"gap_change_eV": -0.092, "optical_mass_in_electron_masses": 0.481, "unscreened_plasma_energy_eV": 2.94}, "undoped_with_rigid_bands": {"optical_mass_in_electron_masses": 0.496, "optical_mass_by_axis": {"across c": 0.376, "along c": 1.36}, "unscreened_plasma_energy_eV": 2.9, "states_at_the_fermi_level_per_eV_cm3": 1.1e+22}}, "band_at_the_fermi_surface": {"slope_over_the_undoped_band's": 1.02, "at_each_pair_of_k_points": [1.13, 0.96, 1.02, 1.0], "with_only_the_seven_nearest_put_down_to_the_array": 1.01, "with_the_array's_own_slowing": 1.04, "weight_kept_percent": 86, "on_the_dopant_percent": 16.0, "mostly_in_its_shell": "p", "on_the_replaced_atom_when_undoped_percent": 4.6}, "scattering_potential_for_electrons_eV_ang3": 20.0, "notes": ["The dopant's effect on the Fermi level's depth is uncertain. Against the uniform background it's -0.14 eV by the sampled k-points, but +0.01 eV by the two cells' own k-meshes, of a depth of 0.42 eV."]}, "r²SCAN, a meta-GGA": {"k_mesh": "6×6×6, shifted off Γ", "spin": "It was run without spin.", "outcome": "Each dopant gives 1 free electron to the host's conduction band, or 3.0×10²¹ cm⁻³.", "undoped_gap_eV": 2.605, "gap_change_eV": -0.046, "conduction_edge": {"shift_eV": -0.126, "weight_kept_percent": 99, "on_the_dopant_percent": 8.9, "split_between": [{"shift_eV": -0.232, "weight_percent": 32}, {"shift_eV": -0.146, "weight_percent": 45}, {"shift_eV": 0.088, "weight_percent": 21}]}, "valence_edge": {"shift_eV": -0.08, "weight_kept_percent": 95, "on_the_dopant_percent": 0.9}, "free_electrons": {"undoped_in_a_uniform_background": {"gap_change_eV": -0.027, "optical_mass_in_electron_masses": 0.507, "unscreened_plasma_energy_eV": 2.87}, "undoped_with_rigid_bands": {"optical_mass_in_electron_masses": 0.508, "optical_mass_by_axis": {"across c": 0.387, "along c": 1.36}, "unscreened_plasma_energy_eV": 2.86, "states_at_the_fermi_level_per_eV_cm3": 1.1e+22}, "rigid_bands'_change_with_spin_orbit_coupling": {"fermi_level's_depth_eV": 0.0, "optical_mass_percent": 0}}, "band_at_the_fermi_surface": {"slope_over_the_undoped_band's": 0.98, "at_each_pair_of_k_points": [1.09, 0.91, 0.98, 0.98], "with_only_the_seven_nearest_put_down_to_the_array": 0.97, "with_the_array's_own_slowing": 1.0, "weight_kept_percent": 86, "on_the_dopant_percent": 17.0, "mostly_in_its_shell": "p", "on_the_replaced_atom_when_undoped_percent": 4.5}, "scattering_potential_for_electrons_eV_ang3": 17.0, "notes": ["The dopant's effect on the Fermi level's depth is uncertain. Against the uniform background it's -0.14 eV by the sampled k-points, but -0.05 eV by the two cells' own k-meshes, of a depth of 0.41 eV."]}, "TASK, a meta-GGA made for band gaps": {"k_mesh": "6×6×6, shifted off Γ", "spin": "It was run without spin.", "outcome": "Each dopant gives 1 free electron to the host's conduction band, or 3.0×10²¹ cm⁻³.", "undoped_gap_eV": 2.955, "gap_change_eV": -0.094, "conduction_edge": {"shift_eV": -0.176, "weight_kept_percent": 99, "on_the_dopant_percent": 10.0, "split_between": [{"shift_eV": -0.291, "weight_percent": 30}, {"shift_eV": -0.183, "weight_percent": 51}, {"shift_eV": 0.123, "weight_percent": 15}]}, "valence_edge": {"shift_eV": -0.081, "weight_kept_percent": 95, "on_the_dopant_percent": 1.0}, "free_electrons": {"undoped_in_a_uniform_background": {"gap_change_eV": -0.077, "optical_mass_in_electron_masses": 0.488, "unscreened_plasma_energy_eV": 2.92}, "undoped_with_rigid_bands": {"optical_mass_in_electron_masses": 0.489, "optical_mass_by_axis": {"across c": 0.375, "along c": 1.25}, "unscreened_plasma_energy_eV": 2.92, "states_at_the_fermi_level_per_eV_cm3": 1.1e+22}}, "band_at_the_fermi_surface": {"slope_over_the_undoped_band's": 0.97, "at_each_pair_of_k_points": [1.06, 0.89, 0.98, 0.99], "with_only_the_seven_nearest_put_down_to_the_array": 0.97, "with_the_array's_own_slowing": 0.99, "weight_kept_percent": 83, "on_the_dopant_percent": 17.0, "mostly_in_its_shell": "p", "on_the_replaced_atom_when_undoped_percent": 4.1}, "scattering_potential_for_electrons_eV_ang3": 21.0, "notes": ["The dopant's effect on the Fermi level's depth is uncertain. Against the uniform background it's -0.16 eV by the sampled k-points, but -0.07 eV by the two cells' own k-meshes, of a depth of 0.46 eV."]}, "LAK, a meta-GGA made for gaps and bonding": {"k_mesh": "6×6×6, shifted off Γ", "spin": "It was run without spin.", "outcome": "Each dopant gives 1 free electron to the host's conduction band, or 3.0×10²¹ cm⁻³.", "undoped_gap_eV": 3.008, "gap_change_eV": -0.089, "conduction_edge": {"shift_eV": -0.169, "weight_kept_percent": 99, "on_the_dopant_percent": 9.6, "split_between": [{"shift_eV": -0.283, "weight_percent": 31}, {"shift_eV": -0.196, "weight_percent": 44}, {"shift_eV": 0.065, "weight_percent": 22}]}, "valence_edge": {"shift_eV": -0.079, "weight_kept_percent": 95, "on_the_dopant_percent": 1.0}, "free_electrons": {"undoped_in_a_uniform_background": {"gap_change_eV": -0.08, "optical_mass_in_electron_masses": 0.516, "unscreened_plasma_energy_eV": 2.84}, "undoped_with_rigid_bands": {"optical_mass_in_electron_masses": 0.521, "optical_mass_by_axis": {"across c": 0.397, "along c": 1.38}, "unscreened_plasma_energy_eV": 2.83, "states_at_the_fermi_level_per_eV_cm3": 1.1e+22}}, "band_at_the_fermi_surface": {"slope_over_the_undoped_band's": 0.99, "at_each_pair_of_k_points": [1.11, 0.91, 0.98, 0.99], "with_only_the_seven_nearest_put_down_to_the_array": 0.98, "with_the_array's_own_slowing": 1.0, "weight_kept_percent": 84, "on_the_dopant_percent": 18.0, "mostly_in_its_shell": "p", "on_the_replaced_atom_when_undoped_percent": 4.6}, "scattering_potential_for_electrons_eV_ang3": 20.0, "notes": ["The dopant's effect on the Fermi level's depth is uncertain. Against the uniform background it's -0.15 eV by the sampled k-points, but -0.06 eV by the two cells' own k-meshes, of a depth of 0.39 eV."]}}, "repeat_in_a_second_code": {"method": "This case was drawn to be run in PBEsol in both VASP and Quantum ESPRESSO 7.5 (PseudoDojo's norm-conserving potentials, at 90 Ry), on the same structure and k-points. That tests the programs and potentials, and not the functional or our unfolding, since both take VASP's weights. Nor are these strains predictions, as the atoms aren't at rest in PBEsol.", "gap_change_eV": {"VASP": -0.02, "Quantum ESPRESSO": -0.021}, "conduction_band's_slope_over_the_undoped_one's": {"VASP": 0.999, "Quantum ESPRESSO": 0.999, "difference_percent": 0}, "scattering_potential_for_electrons_eV_ang3": {"VASP": 14, "Quantum ESPRESSO": 15, "difference_percent": 7}, "linear_strain_over_the_dopants'_density_ang3": {"VASP": -0.57, "Quantum ESPRESSO": -0.57, "difference_percent": 0}}, "run_times": ["PBEsol bands of the doped cell in Quantum ESPRESSO (32 atoms): 186 s on 32 vCPUs (Intel Xeon).", "PBEsol bands of the undoped cell in Quantum ESPRESSO (32 atoms): 86 s on 32 vCPUs (Intel Xeon)."]}